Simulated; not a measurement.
{"title": "Si(SiH₃)₄(g) + H* → Si(SiH₃)₃* + SiH₄(g), at a surface Ge atom next to Ge on H-covered Si(001)-2×1", "sort": "exchange with a surface group", "process": "epitaxy on Si from the vapour, or its doping, pretreatment or contamination", "equation": "Si(SiH₃)₄(g) + H* → Si(SiH₃)₃* + SiH₄(g)", "surface": "H-covered Si(001)-2×1: rows of dimers, eight to a cell. Each dangling bond bears H. The site is the two atoms of one dimer (Ge and Ge), which each bear H. The step takes place at the first of those two atoms. In the equation, * marks a group on the surface.", "molecules": ["neopentasilane"], "series": [{"series": "exchange with a surface group, as the reaction changes (crystal: Si; face: (001)-2×1; cover of the other sites: H; at a surface Ge atom next to Ge)", "what_changes": "the reaction", "here": "Si(SiH₃)₄(g) + H* → Si(SiH₃)₃* + SiH₄(g)"}, {"series": "exchange with a surface group, as the site's atoms change (reaction: Si(SiH₃)₄(g) + H* → Si(SiH₃)₃* + SiH₄(g); crystal: Si; face: (001)-2×1; cover of the other sites: H)", "what_changes": "the site's atoms", "here": "at a surface Ge atom next to Ge"}], "method": {"slab": "The slab has 7 atomic layers, and was built at the bulk's r²SCAN+rVV10 lattice constants. Its lowest two layers are held, as is the underside's ending of H. The top's reconstruction and cover were chosen, and weren't tested against others. For this record DFT relaxed all but the 64 held atoms of the slab's 160 (Ge₂Si₁₁₀H₄₈), in a periodic cell of 15.37 by 15.37 Å at 90° (2.36 nm²) that is 27.5 Å high.", "dft": "Plane-wave PAW DFT in our DFT code, with a cutoff of 510 eV (around which the plane waves fade out), the single k-point (0.25, 0.25), Gaussian smearing of 0.02 eV and a dipole correction. Each gas is one molecule in a box, at the same cutoff. Structures were converged on r²SCAN+rVV10's own forces, to 0.03 eV/Å unless a doubt says otherwise, by our optimiser, in which a learned potential only chooses the next point. Each energy is then a single point with a search for lower electronic states, magnetic ones included. The values in HSE06-D3(BJ), rev-vdW-DF2, RPBE and ωB97M-V are such single points on r²SCAN+rVV10's structures, and not those methods' own minima or saddles. RPBE has no dispersion term, so can put a state that dispersion binds, as it does a large adsorbed molecule, far too high.", "search": "Paths were searched with the potential PET-MAD (PET-MAD-S 1.6, learned from r²SCAN without spin), with D3(BJ) added. From 1 choice of reacting atoms it relaxed 240 poses with the bonds half made, tried to climb from 48 of them to saddles, and drove the bonds from 78 other starts, and found 0 paths. A path, or another reaction altogether, may exist."}, "known_errors": ["This sort of step hasn't been checked against measurements. Where 17 of our saddles' energies from the gas were set against experiments, mostly for small molecules on silicon and metals, r²SCAN+rVV10 was off by 0.38 eV on average (70% of their mean size), and too low in 16. On the same structures the error was 0.30 eV (55%) in rev-vdW-DF2, 0.28 eV (51%) in RPBE.", "In 94 random steps of this kind, a second search with two to four times the tries found a path more than 0.1 eV lower, or one with no barrier, in 6, where barriers averaged 1.0 eV. Six slower ones hadn't ended, and neither search can find a mechanism that wasn't among its routes.", "On our structures, mostly of non-metals, VASP's single points repeated 133 of r²SCAN+rVV10's barriers to 0.008 eV on average (1% of their mean size), and 159 reaction energies to 0.012 eV (1%). A finer k-mesh moved such values by under 0.01 eV on average (under 1%), and by 0.17 eV at most.", "Energies are electronic ones, extrapolated to no smearing, with no zero-point, thermal or entropy terms and no spin–orbit coupling. They hold for this slab and coverage, and the slab's size wasn't varied for this case."], "reacting_bonds": {"where_the_product's_search_began": "the two bonds swap partners", "bonds_to_form": ["Si161–Ge11", "Si162–H159"], "bonds_to_break": ["Si161–Si162", "Ge11–H159"]}, "outcome": "No path for this step was found, so the barrier is unknown. One search ended thus: “The search with the potential found no path.” The product is the lowest that a separate search with the potential found, relaxed by DFT.", "values": [{"quantity": "barrier", "definition": "No path was found.", "eV": null}, {"quantity": "reaction energy", "definition": "The energy of the products apart less that of the reactants apart. It's negative where the step releases energy.", "eV": {"r²SCAN+rVV10": -0.65, "HSE06-D3(BJ)": -0.94, "rev-vdW-DF2": -0.71, "RPBE": 0.22, "ωB97M-V": -0.87}, "agreement": "The slab's 4 methods with dispersion agree on the sign, and span 0.29 eV, or 45% of r²SCAN+rVV10's value. RPBE, without dispersion, has the opposite sign to r²SCAN+rVV10."}], "states": {"about": "All of these are r²SCAN+rVV10's, unless a key names another method. An atom's number is its place in the cell, and a bonded neighbour is any atom within about 1.3 times the sum of the covalent radii, which at a saddle can be a mere contact. Stiff vibrations are the harmonic ones above 1300 cm⁻¹, of the atoms around the reacting bonds alone. Bader's charges are left out where their basins were doubtful, and on a slab with covalent bonds between like atoms, where their signs can mislead. Löwdin's are on another scale, and are too positive by the electrons that their orbitals miss, as their mean shows. A slab's gap and edges are those of the whole thin slab at its k-points, surface states and underside included, so they aren't the material's own. Those points omit Γ, so they can overstate even the slab's gap, and serve only to compare states. Where a molecule has no bound empty level, its LUMO is a state of its box. The dipole is the whole cell's, and is positive where its positive end is on top.", "in_order": [{"state": "the surface before the step", "is": "a minimum", "lengths_Å": {"Ge11–H159": 1.54}, "stiff_vibrations_per_cm": [2064], "bonded_neighbours_Å": {"Ge11": "H159 1.54, Si23 2.39, Si27 2.39, Ge12 2.49", "H159": "Ge11 1.54"}, "loewdin_charges_e": {"Ge11": 0.05, "H159": -0.01, "mean of all atoms": 0.04}, "gap_eV": {"r²SCAN+rVV10": 1.99, "HSE06-D3(BJ)": 2.44}, "band_edges_from_the_vacuum_eV": {"r²SCAN+rVV10": {"highest_filled": -5.37, "lowest_empty": -3.38}, "HSE06-D3(BJ)": {"highest_filled": -5.62, "lowest_empty": -3.17}}, "dipole_e_Å": 0.21}, {"state": "the arriving gas", "is": "a molecule of Si₅H₁₂", "lengths_Å": {"Si161–Si162": 2.34}, "stiff_vibrations_per_cm": [2206, 2215, 2215], "bonded_neighbours_Å": {"Si161": "Si170 2.34, Si174 2.34, Si166 2.34, Si162 2.34", "Si162": "H164 1.49, H165 1.49, H163 1.49, Si161 2.34"}, "loewdin_charges_e": {"Si161": -0.07, "Si162": 0.41, "mean of all atoms": 0.05}, "homo_lumo_gap_eV": {"r²SCAN+rVV10": 6.25, "HSE06-D3(BJ)": 6.84}}, {"state": "the surface after the step", "is": "a minimum", "lengths_Å": {"Si161–Ge11": 2.4}, "bonded_neighbours_Å": {"Ge11": "Si161 2.40, Si27 2.40, Si23 2.40, Ge12 2.50", "Si161": "Si166 2.33, Si174 2.34, Si170 2.34, Ge11 2.40"}, "loewdin_charges_e": {"Ge11": -0.05, "Si161": -0.03, "mean of all atoms": 0.04}, "gap_eV": {"r²SCAN+rVV10": 1.99, "HSE06-D3(BJ)": 2.44}, "band_edges_from_the_vacuum_eV": {"r²SCAN+rVV10": {"highest_filled": -5.37, "lowest_empty": -3.38}, "HSE06-D3(BJ)": {"highest_filled": -5.62, "lowest_empty": -3.18}}, "dipole_e_Å": 0.22}, {"state": "the leaving gas", "is": "a molecule of SiH₄", "lengths_Å": {"Si162–H159": 1.48}, "stiff_vibrations_per_cm": [2238, 2242, 2243, 2243], "bonded_neighbours_Å": {"H159": "Si162 1.48", "Si162": "H163 1.48, H159 1.48, H164 1.48, H165 1.48"}, "loewdin_charges_e": {"H159": -0.08, "Si162": 0.56, "mean of all atoms": 0.05}, "homo_lumo_gap_eV": {"r²SCAN+rVV10": 8.81, "HSE06-D3(BJ)": 9.02}}]}, "structures": {"about": "Positions in Å of the reacting groups and the atoms that hold them, with the vacuum along +z. The slab is periodic in its plane, so two bonded atoms may be printed a cell apart. The minima and saddles are r²SCAN+rVV10's.", "the surface before the step": "Ge11 8.36 7.69 15.03; Ge12 10.85 7.69 15.03; Si23 7.79 5.74 13.77; Si27 7.79 9.63 13.77; H159 7.81 7.69 16.46", "the surface after the step": "Ge11 8.35 7.69 15.08; Ge12 10.86 7.69 15.03; Si23 7.80 5.75 13.78; Si27 7.80 9.63 13.78; Si161 7.43 7.70 17.29; Si166 9.15 7.76 18.86; H167 8.59 7.80 20.24; H168 10.01 6.56 18.73; H169 9.98 8.98 18.66; Si170 6.04 9.57 17.58; H171 4.82 9.18 18.35; H172 6.72 10.66 18.32; H173 5.61 10.08 16.26; Si174 6.08 5.82 17.64; H175 6.80 4.74 18.36; H176 4.89 6.20 18.45; H177 5.61 5.30 16.33"}, "run_times": ["relaxations with the learned potential PET-MAD and D3(BJ) (160 atoms): 35 s on 8 vCPUs (AMD EPYC).", "search for the step's paths with the learned potential PET-MAD and D3(BJ), 2 runs (177 atoms): 11,412 to 18,375 s each on 16 vCPUs (AMD EPYC).", "search for the lowest product with the learned potential PET-MAD and D3(BJ) (177 atoms): 447 s on 16 vCPUs (Intel Xeon).", "r²SCAN+rVV10 relaxation in our DFT code, with the learned potential PET-MAD choosing the steps, 2 runs (160 to 172 atoms): 53 to 54 s each on 16 vCPUs (AMD EPYC).", "r²SCAN+rVV10 single point in our DFT code, with a search for lower electronic states, 2 runs (160 to 172 atoms): 128 to 281 s each on 16 vCPUs (AMD EPYC, Intel Xeon).", "r²SCAN+rVV10 relaxation of a molecule in our DFT code, with the learned potential PET-MAD choosing the steps, 2 runs (5 to 17 atoms): 25 to 81 s each on 8 vCPUs (AMD EPYC, Intel Xeon).", "r²SCAN+rVV10 single point of a molecule in our DFT code, with a search for lower electronic states, 2 runs (5 to 17 atoms): 35 to 62 s each on 8 vCPUs (AMD EPYC, Intel Xeon).", "rev-vdW-DF2 single point of a molecule in our DFT code, with a search for lower electronic states, 2 runs (5 to 17 atoms): 14 to 40 s each on 8 vCPUs (AMD EPYC, Intel Xeon).", "RPBE single point of a molecule in our DFT code, with a search for lower electronic states, 2 runs (5 to 17 atoms): 7 to 18 s each on 8 vCPUs (AMD EPYC, Intel Xeon).", "HSE06-D3(BJ) single point of a molecule in our DFT code, with a search for lower electronic states, 2 runs (5 to 17 atoms): 15 to 49 s each on 8 vCPUs (AMD EPYC, Intel Xeon).", "ωB97M-V single point of a molecule in our DFT code, with a search for lower electronic states, 2 runs (5 to 17 atoms): 41 to 479 s each on 8 vCPUs (AMD EPYC, Intel Xeon).", "rev-vdW-DF2 single point in our DFT code, with a search for lower electronic states, 2 runs (160 to 172 atoms): 64 to 197 s each on 16 vCPUs (AMD EPYC).", "RPBE single point in our DFT code, with a search for lower electronic states, 2 runs (160 to 172 atoms): 62 to 91 s each on 16 vCPUs (AMD EPYC, Intel Xeon).", "HSE06-D3(BJ) single point in our DFT code, with a search for lower electronic states (160 atoms): 25 s on one H200.", "ωB97M-V single point in our DFT code, with a search for lower electronic states (160 atoms): 73 s on one H200.", "HSE06-D3(BJ) single point in our DFT code, with a search for lower electronic states (172 atoms): 30 s on one H100.", "ωB97M-V single point in our DFT code, with a search for lower electronic states (172 atoms): 83 s on one H100.", "r²SCAN+rVV10 force constants by finite differences in our DFT code, 2 runs (160 to 172 atoms): 728 to 1,600 s each on 16 vCPUs (Intel Xeon).", "r²SCAN+rVV10 force constants by finite differences in our DFT code, 2 runs (5 to 17 atoms): 65 to 520 s each on 8 vCPUs (AMD EPYC, Intel Xeon)."]}